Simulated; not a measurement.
{"step": "SiI3N(CH3)2* → N(CH3)2* + SiI3*", "face": "tetragonal WSi₂(112)", "about": "Part of a network of reactions for the thermal atomic layer deposition of WSi2 on itself. The slab was cut from the crystal at rev-vdW-DF2's lattice (a = 3.226, c = 7.858 Å), and is 8.4 Å thick, with its lowest 57% of atoms held and Si outermost. In rev-vdW-DF2 it had the lowest surface energy of 19 endings of 9 low-index faces that aren't polar, each in its smallest cell, at chemical potentials midway between those of the film's equilibria with its two neighbouring solids. In rev-vdW-DF2's tests of this slab with Cl, CO and an adatom, a finer k-mesh than the energies' moved an energy of adsorption by up to 0.005 eV (0.3%), a wider cell (where the site was the same) by 0.04 eV (2.4%), and more held layers by 0.09 eV (5.5%), where the percentages are of those energies' mean size. Its outer atoms shift off their symmetric places, in patterns that lie within 0.02 eV a cell of one another. The film is taken to be this form of the crystal, though it may grow in another, or be amorphous.", "method": "Plane-wave PAW DFT in our DFT code. rev-vdW-DF2 made the structures and vibrations, from starts that learned potentials proposed, and r²SCAN+rVV10, optB88-vdW and RPBE are single points on those structures. optB88-vdW is close kin to rev-vdW-DF2, so their agreement shows little, and RPBE has no dispersion, so it binds large fragments too weakly. A star marks what is adsorbed. Each fragment is alone in its cell on a clean face, where a film that grows is crowded and rough. Energies are electronic, with no zero-point energy unless they say so. The slab is W24Si60, with its lowest 48 atoms held, in a cell of 1.24 nm² by 27.5 Å, with a dipole correction. Its k-mesh is 2×2 shifted for structures and 3×3 for energies, which are extrapolated from a Gaussian smearing of 0.2 eV. Each energy had a search for lower electronic states. rev-vdW-DF2's also tested for a magnet, and the other methods have spin only where it found one. Wavenumbers are with the slab held still, so by the reduced mass the stretch of a bond to one of its atoms is too low, by up to about half where that atom is much the lighter. Reactants and products are each at their lowest found, and apart, from runs that aren't among those timed here. For a metal complex that any cycle doses, a whole silane, H2, O2, O3 and N2O, that is only among the forms in which it lands from the gas. Free molecules and solids were relaxed in rev-vdW-DF2 too, in cells and meshes of their own, and each method has one cutoff for them and the slab. Atoms count as bonded within 1.22 times the sum of their covalent radii plus 0.1 Å, and hollows of different stacking aren't told apart.", "search": "The learned potential PET-MAD began 36 scans and 80 guesses with the bonds half made, and refined the lowest. Another learned potential climbed from 32 copies of the lowest tops. DFT tried 3 of the lowest paths, and a lower one may exist. Moves between sites and conformers are taken to be faster than the step. One calculator jumped between all these structures, which is the likely cause of any warning on its trajectory's energy.", "known_errors": ["Against 15 barriers of small molecules on Ru, Rh, Ir and NiAl, derived from measurements (three are those of functionals that match molecular beams, one of them RPBE), the mean absolute error was 0.41 eV (46% of the mean size) in rev-vdW-DF2, 0.50 (55%) in r²SCAN+rVV10, 0.35 (39%) in optB88-vdW and 0.16 (18%) in RPBE. On average rev-vdW-DF2 put the 7 from the gas 0.56 eV (77%) too low, the 5 splittings on the surface 0.29 eV (31%) too low and the 3 recombinations 0.28 eV (22%) too high. In rev-vdW-DF2, 29 differences between them of over 0.2 eV (0.87 on average) were 58% off, and 86% had the right sign. So rev-vdW-DF2 missed our pass mark (0.2 eV and 25%, with differences under 50% off and 85% right in sign). RPBE met it. Trends between faces are barely tested. No measured case had a halogen, a precursor or a large ligand, or was on Mo or a silicide.", "A random 162 steps were searched again on PET-MAD alone, about three times as hard and from another seed. In rev-vdW-DF2 its top was over 0.1 eV lower (about 14% of a typical barrier) in 24, and that much higher in 11. Only 10 of the lower ones were converged saddles that lead to the products, and those were at most 0.5 eV lower.", "As a test of the program alone, VASP made r²SCAN+rVV10 single points on the same structures for 1099 steps of smaller fragments without spin. Its barriers differed from our DFT code's by a mean 0.004 eV (0.6% of their mean size), and by at most 0.03."], "outcome": "On the lowest proposed path DFT couldn't converge this step's saddle, so the barrier is only an estimate, which may be too high or too low. The top is no stationary point: DFT relaxed it with its reacting coordinates held where PET-MAD's path was highest, and with springs on any other bond within the adsorbate that was about to part. ", "reaction_energy_eV": {"rev-vdW-DF2": -1.17, "r²SCAN+rVV10": -1.27, "optB88-vdW": -1.22, "RPBE": -1.62, "range": "0.45 eV, 34% of their mean size (0.10 eV without RPBE)", "signs": "agree"}, "in_rev-vdW-DF2": {"apart": {"SiI3N(CH3)2*": "N to 1 Si", "N(CH3)2*": "N to 1 Si", "SiI3*": "Si to 1 Si"}, "at_the_top": {"bonds_to_the_slab_Å": {"N5–Si(s)": [2.09]}, "own_bonds_Å": {"C1–N5": 1.5, "N5–C6": 1.5, "N5–Si10": 1.97, "Si10–I11": 2.49, "Si10–I12": 2.46, "Si10–I13": 2.49}, "bader_charge_e": -0.19, "bader_charges_e": {"C1": 0.25, "N5": -1.41, "C6": 0.24, "Si10": 1.61, "I11": -0.4, "I12": -0.39, "I13": -0.31}, "work_function_eV": {"clean": 4.63, "with_it": 4.13}, "largest_move_of_a_slab_atom_Å": 0.31, "wavenumbers_cm-1": "21 26 31 41 50 53 71 73 95 110 175 198 224 258 269 280 328 362 423 443 464 838 982 1069 1090 1134 1189 1380 1403 1413 1426 1434 1444 2919 2932 2988 3003 3025 3040"}}, "notes": ["SiI3N(CH3)2* is taken as it lands from the gas, with no full bond from its Si to the slab. A form with one may be much lower, and may be the one in which it lands on another face.", "Past the top further bonds part, to give N(CH3)2* + 3 I* + Si*, so the path doesn't end at the equation's products, and any backward rate follows only from detailed balance.", "In RPBE the reactant lies above the free molecule at this structure, so that method's rates here mean little."], "run_times": ["a search for a fragment's poses with the learned potential PET-MAD (97 atoms): 903 s on 16 vCPUs (Intel Xeon).", "a search for a step's saddles with the learned potential PET-MAD (97 atoms): 4,351 s on 16 vCPUs (Intel Xeon).", "rev-vdW-DF2 search for a saddle and its ends in our DFT code, with the learned potential PET-MAD choosing the steps, 2 runs (97 atoms): 1,040 to 3,081 s each on 16 vCPUs (AMD EPYC).", "rev-vdW-DF2 relaxation of a slab in our DFT code (84 atoms): 26 s on 16 vCPUs (AMD EPYC).", "rev-vdW-DF2 single point on a slab in our DFT code, with a search for lower electronic states, 3 runs (84 to 97 atoms): 15 to 421 s each on 16 vCPUs (AMD EPYC, Intel Xeon).", "r²SCAN+rVV10 single point on a slab in our DFT code, with a search for lower electronic states, 2 runs (84 to 97 atoms): 90 to 471 s each on 16 vCPUs (AMD EPYC, Intel Xeon).", "optB88-vdW single point on a slab in our DFT code, with a search for lower electronic states, 2 runs (84 to 97 atoms): 30 to 52 s each on 16 vCPUs (AMD EPYC).", "RPBE single point on a slab in our DFT code, with a search for lower electronic states, 2 runs (84 to 97 atoms): 35 to 39 s each on 16 vCPUs (AMD EPYC, Intel Xeon).", "searches for saddles and their ends with a learned potential, and not DFT (97 atoms): 32 s on one shared H100.", "rev-vdW-DF2 force constants of an adsorbate by finite differences in our DFT code, 3 runs (97 atoms): 274 to 698 s each on 16 vCPUs (AMD EPYC, Intel Xeon)."]}